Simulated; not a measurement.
{"formula": "BaNbSbO6", "space_group": "P-31c", "property": "point defect", "of": {"defect": "Sb vacancy"}, "method": {"name": "HSE06 supercell at one k-point, with the atoms held where r²SCAN left them after a search in PBEsol, and corrected for its size", "program": "VASP 6.6.1, with our DFT code for the band gap and the permittivities, and pydefect 0.10.1 for the correction"}, "notes": ["Charges from +3 to −5 were calculated, in a supercell of 72 atoms whose images lie 10.7 Å apart. There, at one mean-value k-point, away from Γ, VASP relaxed 67 defect structures with PBEsol, and then, with r²SCAN, the best at each charge that the defect held. A relaxation stops, often at its first step in the second functional, once it is predicted to gain under 4 meV more in the first or 8 meV in the second, and that gain is counted. One that runs out of steps may have up to 50 meV left. The size correction (after Kumagai and Oba) uses a static permittivity of 12.2 to 15.5 by axis.", "Only the nearest neighbours are listed, so longer bonds may be left out.", "In such a compound of Nb, HSE06's gap may be too wide as well as too narrow, and the levels' depths err with it.", "The remaining notes are on the crystal's structure and ground state.", "In a wide-gap oxide of Ti, V, Nb, Ta, Mo or W, the gap in r²SCAN is typically 0 to 15% below the measured edge of absorption, by our tests."], "caution": "Some of these results are doubtful; see the notes after them.", "values": {"host_band_gap_eV": 4.21, "stable_charges": null, "transition_levels": [{"charges": "+3/+2", "above_valence_band_eV": null, "below_conduction_band_eV": null}, {"charges": "+2/0", "above_valence_band_eV": null, "below_conduction_band_eV": null}, {"charges": "0/-1", "above_valence_band_eV": 2.21, "below_conduction_band_eV": 2.0}, {"charges": "-1/-2", "above_valence_band_eV": 2.82, "below_conduction_band_eV": 1.39}, {"charges": "-2/-3", "above_valence_band_eV": 3.29, "below_conduction_band_eV": 0.91}, {"charges": "-3/-5", "above_valence_band_eV": null, "below_conduction_band_eV": null}]}, "structure": {"cell": {"a": 5.368, "c": 11.401}, "sites": [["Ba", "2b", 0, 0, 0], ["Nb", "2c", "1/3", "2/3", 0.25], ["Sb", "2d", "2/3", "1/3", 0.25], ["O", "12i", 0.0012, 0.393, 0.6523]], "relaxed_in": "r²SCAN", "starting_structure": "a calculated one from the Alexandria database"}, "ground_state": {"method": "r²SCAN", "program": "our DFT code", "energy_above_hull_meV_per_atom": 47, "magnetic_order": "none"}, "notes_on_the_results": {"notes": ["VASP then ran HSE06 on nine of the defect's structures and on the perfect cell, with the atoms held. Those are the states that were stable in r²SCAN or might become so, and the hybrid hasn't tested any other charge. The valence-band top is the perfect cell's highest level, moved by r²SCAN's step from its k-point to the true top, and the gap of 4.2 eV is HSE06's by our DFT code. These values leave out spin–orbit coupling, which hardly changes the ground state's gap.", "The study in r²SCAN has these doubts. At a charge of +2, but for the move of the valence-band top to HSE06's, holes are bound hardly more deeply than in the perfect crystal, if at all, and may lie on the host. So that charge isn't counted. The closed shell at a charge of +1 came out unstable beside a stable open one, from whose structure it wasn't started. So a lower form or spin of it may have been missed, and its energy and levels aren't settled. With the Fermi level at the valence-band top, Nb on Sb's site and a distant vacancy of Nb together cost 0.5 eV less, so there this vacancy may turn into such a pair. Whether a charge more positive than +1 is stable isn't known, since that turns on an energy that this method can't give. The hybrid ran only on its structures, so a level beside a charge of +2 and +1 isn't settled here either.", "A hybrid can put a charge's structures and spins in another order than r²SCAN does, and tends to favour bonds between anions. So any other one that r²SCAN had relaxed was to be repeated too, if by r²SCAN's differences of energy it would come within 0.2 eV of being stable in HSE06, or within 0.8 eV where it has more such bonds than r²SCAN's choice. None came so near.", "As the Fermi level rises through the gap, the defect's charge seems to go from +3 to +2, then 0, then −1, then −2, then −3, then −5. (+3/+2) isn't settled, and came out 0.35 eV above the valence-band top and 3.86 eV below the conduction-band bottom. (+2/0) isn't settled, and came out 1.22 eV above the valence-band top and 2.98 eV below the conduction-band bottom. It takes more than one electron at once (negative U), and there the charge +1 lies 0.37 eV higher. (0/−1) lies 2.21 eV above the valence-band top and 2.00 eV below the conduction-band bottom. (−1/−2) lies 2.82 eV above the valence-band top and 1.39 eV below the conduction-band bottom. (−2/−3) lies 3.29 eV above the valence-band top and 0.91 eV below the conduction-band bottom.", "At a charge of −5, its 6 nearest O (at first 1.99 Å away) move about 0.3 Å outwards. At a charge of −3, its 6 nearest O (at first 1.99 Å away) move by up to 0.6 Å outwards and 0.4 Å inwards, and two O have formed a bond of 1.46 Å. At a charge of −2, with one unpaired electron and 93% of the atoms' spin on two O, one O atom nearby moves 1.0 Å, and then has 1 O at 1.35 Å, while 5 other O atoms move 0.6 to 0.8 Å. At a charge of −1, one O atom nearby moves 1.8 Å, into the empty site, and then has 2 O at 1.43 to 1.49 Å. At a charge of 0, with one unpaired electron and 95% of the atoms' spin on three O, one O atom nearby moves 1.8 Å, into the empty site, and then has 2 O at 1.36 to 1.39 Å.", "At a charge of 0, HSE06 leaves a force of 2.0 eV/Å, net of any in the perfect cell, on an atom, so that state might gain up to some tenths of an eV by relaxing.", "At a charge of −3 or above, the vacancy's holes can bond the anions around it in many ways. So further starting structures brought those anions together, or moved one towards the empty site. The most promising new structures, if any, were also relaxed in r²SCAN, and count where it finds them clearly lower. A still lower one isn't ruled out. At a charge of −5 the correction for the cell's size is 5.9 eV. It takes the charge as a point, and hasn't been tested here at so high a charge, so what rests on that state is less sure than usual. Not every starting structure settled in the search for a distortion that traps a hole at a charge of −5, so a lower state at a charge of −4 may have been missed.", "At one or more charges, the potentials at the distant atoms, on which the correction for the supercell's size is aligned, disagree among themselves. So that correction is unusually uncertain there, and the values that it's likeliest to spoil aren't given."], "on_the_method": {"known_error": "This sort of defect wasn't checked systematically, but donors' levels deeper than 0.1 eV were 0.3 eV from measured ones on average, and anion vacancies' 0.5 eV."}}, "run_times": {"this_property": ["Our DFT code, r²SCAN single point (18 atoms, 48 k-points): 11 s on 4 vCPUs (AMD EPYC).", "Our DFT code, HSE06 single point (18 atoms, 32 k-points): 29 s on 16 vCPUs (AMD EPYC).", "Our DFT code, r²SCAN single point with band energies (18 atoms, 75 k-points, bands at 4 k-points): 9 s on 4 vCPUs (AMD EPYC).", "Our DFT code, r²SCAN DFPT Γ-point phonons, permittivity and Born charges with their ground state (18 atoms, 48 k-points, further k-points of its own for the field's response): 33 s on 16 vCPUs (AMD EPYC).", "pydefect, finite-size charge corrections, 95 runs: 1 to 4 s each on 4 vCPUs, summing to 3.9 min.", "Its runs, timed or not, include those on the perfect crystal, and the semilocal search for the defect's structures."]}}